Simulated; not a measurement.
{"formula": "Cr2Pd9Sb", "space_group": "P4/mmm", "property": "relaxed structure and formation energy", "method": {"name": "r²SCAN", "program": "dft", "known_error": "On magnetic metals in our tests, it missed measured formation enthalpies by 0.08 eV per atom and volumes by 2% on average. Its competing phases and elements may have used any of our builds. Put on one zero, their energies agreed within 0.13 meV per atom in nine of ten, but about one magnetic run in fifty ended in another state."}, "notes": ["A learned potential took the relaxation's first steps, and DFT finished it. No distortion of lower symmetry was looked for, except any that an order of spins or orbitals brings, so the crystal may be unstable against one.", "The values with spin–orbit coupling rest on a further run, with no atom moved and the spins started along c. All the others leave it out.", "The hull is built from a list of measured and predicted phases of these elements, in the same method. Most of those were relaxed by a learned potential and then loosely by DFT, which in a few left the potential's cell as it was.", "In our tests the cohesive energies of 22 transition metals missed by 0.4 eV per atom on average, and a compound carries its elements' errors in proportion.", "The states at the Fermi level are averaged over about 0.1 eV.", "A label such as Pd1 counts that element's sites, in the structure's order.", "Our list of phases has no other structure of this formula, so none was compared.", "r²SCAN puts the magnetic metals Cr, Fe and Co too low in energy beside many of their compounds, so one that has been made can seem unstable, most of all where that element is among its competing phases. In our tests, the formation energies of CoSb, Co₂P, Zr₂Co, HfCo₂, FeGe, FeSi and Cr₃Si lay about 0.1 to 0.2 eV per atom above measured ones, but those of Pt's alloys with Cr or Fe (CrPt₃, FePt, FePt₃ and Fe₃Pt) lay about as far below.", "r²SCAN can give a metal moments that are too large, or that the real one lacks, and can choose the wrong order."], "structure": {"cell": {"a": 3.957, "c": 11.693}, "sites": [["Cr", "2g", 0, 0, 0.3394], ["Pd", "1c", 0.5, 0.5, 0], ["Pd", "2e", 0, 0.5, 0.5], ["Pd", "2h", 0.5, 0.5, 0.3357], ["Pd", "4i", 0, 0.5, 0.1719], ["Sb", "1a", 0, 0, 0]], "relaxed_in": "r²SCAN", "before_relaxation": {"source": "a calculated one from the Alexandria database", "space_group": "P4/mmm", "cell": {"a": 3.964, "c": 11.848}, "sites": [["Cr", "2g", 0, 0, 0.3417], ["Pd", "1c", 0.5, 0.5, 0], ["Pd", "2e", 0, 0.5, 0.5], ["Pd", "2h", 0.5, 0.5, 0.3358], ["Pd", "4i", 0, 0.5, 0.1731], ["Sb", "1a", 0, 0, 0]]}}, "values": {"formation_energy_eV_per_atom": -0.231, "energy_above_hull_meV_per_atom": 19, "cohesive_energy_eV_per_atom": 4.1, "band_gap_eV": 0.0, "states_at_fermi_level_per_eV_per_atom": 0.94, "unenhanced_sommerfeld_coefficient_mJ_per_K2_per_mol_of_atoms": 2.22, "density_g_per_cm3": 10.74, "volume_Å3_per_atom": 15.25, "magnetic_order": "antiferromagnetic", "kind_of_order_is_decided_in_this_method": true, "net_moment_μB_per_formula_unit": 0.0, "formation_energy_with_spin_orbit_eV_per_atom": -0.228, "band_gap_with_spin_orbit_eV": 0.0, "states_at_fermi_level_with_spin_orbit_per_eV_per_atom": 0.92, "dimensions_of_bonding": 3, "is_polar": false, "nearest_neighbours_Å": {"Cr–Pd": 2.73, "Pd–Pd": 2.75, "Pd–Sb": 2.8}, "neighbours": {"Cr": "12 Pd (4 at 2.73, 4 at 2.78 and 4 at 2.80 Å) [cuboctahedron]", "Pd1": "4 Sb at 2.80 Å and 8 Pd at 2.82 Å [cuboctahedron]", "Pd2": "4 Cr at 2.73 Å and 8 Pd (4 at 2.76 and 4 at 2.80 Å) [cuboctahedron]", "Pd3": "8 Pd (4 at 2.75 and 4 at 2.76 Å) and 4 Cr at 2.80 Å [cuboctahedron]", "Pd4": "8 Pd (2 at 2.75, 4 at 2.80 and 2 at 2.82 Å), 2 Cr at 2.78 Å and 2 Sb at 2.82 Å [cuboctahedron]", "Sb": "12 Pd (4 at 2.80 and 8 at 2.82 Å) [cuboctahedron]"}, "shortest_distances_of_other_pairs_Å": {"Cr–Cr": 3.76, "Sb–Sb": 3.96, "Cr–Sb": 3.97}, "lowest_mixture_of_other_formulas": [{"formula": "CrPd3", "space_group": "Pm-3m", "share_of_atoms": 0.667, "formation_energy_eV_per_atom": -0.161, "structure_is_from": "the Materials Project"}, {"formula": "Pd20Sb7", "space_group": "R-3", "share_of_atoms": 0.3, "formation_energy_eV_per_atom": -0.439, "structure_is_from": "the Materials Project"}, {"formula": "Pd5Sb", "space_group": "C2/m", "share_of_atoms": 0.033, "formation_energy_eV_per_atom": -0.315, "structure_is_by_analogy": true}], "energy_above_that_mixture_meV_per_atom": 19}, "notes_on_the_results": {"notes": ["The formation energy is relative to antiferromagnetic bcc Cr, fcc Pd (ferromagnetic in r²SCAN, unlike the real metal; the moments lower that metal by about 10 meV per Pd atom) and rhombohedral Sb."]}, "run_times": {"relaxation_and_ground_state": ["The learned potential PET-OMat, first guess at the structure, which DFT may not use (12 atoms): 8 s on 4 vCPUs (AMD EPYC).", "r²SCAN single point, 6 runs (12 atoms, spin-polarised): from 10 s (50 k-points) to 25 s (243 k-points, light settings) on 4 vCPUs (AMD EPYC), summing to 1.9 min.", "r²SCAN single point, 12 runs (spin-polarised): from 10 s (24 atoms, 100 k-points, light settings) to 28 s (24 atoms, 243 k-points) on 16 vCPUs (AMD EPYC), summing to 3.5 min.", "r²SCAN relaxation, 2 runs (spin-polarised): 14 s (12 atoms, 196 k-points, 5 steps) and 25 s (24 atoms, 100 k-points, 4 steps) on 16 vCPUs (AMD EPYC).", "r²SCAN single point with band energies (24 atoms, 243 k-points, bands at 65 k-points, spin-polarised): 52 s on 16 vCPUs (AMD EPYC).", "r²SCAN single point with density of states (24 atoms, 64 k-points, 512-point k-mesh for the density of states, spin-polarised): 38 s on 16 vCPUs (AMD EPYC).", "r²SCAN+SOC single point with density of states (24 atoms, 64 k-points, 512-point k-mesh for the density of states): 1.9 min on 16 vCPUs (AMD EPYC).", "Together these used 2.1 vCPU-hours."]}}